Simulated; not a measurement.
{"formula": "Na3Cd2AsO6", "space_group": "C2/m", "property": "point defect", "of": {"defect": "In on Cd's site"}, "method": {"name": "DD-RSH-CAM supercell at one k-point, with the atoms held where r²SCAN left them after a search in PBEsol, and corrected for its size", "program": "VASP 6.6.1, with our DFT code for the band gap and the permittivities, and pydefect 0.10.1 for the correction", "known_error": "Seventeen donors' levels were 0.19 eV from measured ones on average, but the six deeper than 0.1 eV were 0.4 off and the worst 1.7."}, "notes": ["Charges from +1 to −1 were calculated, in a supercell of 72 atoms whose images lie 9.6 Å apart. There, at one mean-value k-point, away from Γ, VASP relaxed eleven defect structures with PBEsol, and then, with r²SCAN, the best at each charge that the defect held. A relaxation stops, often at its first step in the second functional, once it is predicted to gain under 4 meV more in the first or 8 meV in the second, and that gain is counted. One that runs out of steps may have up to 50 meV left. The size correction (after Kumagai and Oba) uses a static permittivity of 8.1 to 16.6 by axis.", "VASP then ran DD-RSH-CAM on four of the defect's structures and on the perfect cell, with the atoms held. Those are the states that were stable in r²SCAN or might become so, and the hybrid hasn't tested any other charge. The valence-band top is the perfect cell's highest level, moved by r²SCAN's step from its k-point to the true top, and the gap of 4.6 eV is DD-RSH-CAM's by our DFT code. DD-RSH-CAM's share of exact exchange falls from 100% at short range to 28% at long range, which is the inverse of the crystal's electronic permittivity, and is half way between at 0.3 Å.", "Only the nearest neighbours are listed, so longer bonds may be left out.", "In our tests on nine oxides of Zn, Cd or main-group metals, DD-RSH-CAM's gap was always wider than the measured one, by 0.7 eV on average. So this gap may be too wide, and levels may lie nearer one edge or both than is given.", "The remaining notes are on the crystal's structure and ground state.", "The gap of an oxide of Zn, Cd, In or tetravalent Sn in r²SCAN is often half the real one."], "caution": "Some of these results are doubtful; see the notes after them.", "structure": {"cell": {"a": 5.585, "b": 9.633, "c": 5.664, "beta": 110.02}, "sites": [["Na", "2a", 0, 0, 0], ["Na", "4g", 0, 0.3356, 0], ["Cd", "4h", 0, 0.1672, 0.5], ["As", "2d", 0, 0.5, 0.5], ["O", "4i", 0.2926, 0, 0.6979], ["O", "8j", 0.2076, 0.3612, 0.7089]], "relaxed_in": "r²SCAN", "starting_structure": "a calculated one from the Open Quantum Materials Database"}, "values": {"host_band_gap_eV": 4.57, "stable_charges": [1, 0], "further_charges_may_be_stable": true, "transition_levels": [{"charges": "+1/0", "above_valence_band_eV": null, "below_conduction_band_eV": null}]}, "ground_state": {"method": "r²SCAN", "program": "our DFT code", "energy_above_hull_meV_per_atom": 96, "magnetic_order": "none"}, "notes_on_the_results": {"notes": ["As the Fermi level rises through the gap, the defect's charge goes from +1 to 0. (+1/0) isn't settled: at a charge of 0, the study in r²SCAN, with self-interaction taken out, traps its electron, and the hybrid binds it less than that study does, and by under 0.6 eV if at all, on a structure from that study. It isn't known whether the defect can turn negative.", "Counting from the valence-band top, the study from r²SCAN's energies, in HSE06's gap of 3.0 eV, has (+1/0) at 2.63 eV. That puts (+1/0) 0.34 eV below HSE06's conduction-band bottom. That study's energy at a charge of 0 isn't plain r²SCAN's, whose self-interaction tends to spread a carrier. The trapped electron's energy is taken from its orbital, as calculated in the same structure without that carrier. Not all of that study's levels are settled.", "At a charge of +1, it has 6 O at 2.19 to 2.22 Å, where Cd had 6 O at 2.29 to 2.34 Å.", "At a charge of −1, DD-RSH-CAM leaves a force of 1.1 eV/Å, net of any in the perfect cell, on an atom of a localised state that misses being stable by 0.04 eV, so that state might gain up to some tenths of an eV by relaxing. With self-interaction taken out, the study in r²SCAN traps an electron 0.34 eV from the conduction-band bottom, at a charge of 0. Methods can differ by half an eV or more on such a carrier, even on one structure.", "At a charge of −1 the extra electrons spread widely from each of the search's usual starting structures that settled in PBEsol, whose conduction band lies too low. So four distorted starting structures were relaxed again at a k-point where that band lies 0.75 eV higher. The lowest structure that kept those electrons localised was relaxed in r²SCAN at the usual k-point, and kept them there too.", "These further numbers aren't settled. A state at a charge of 0 isn't counted, since a carrier is bound less than in r²SCAN with its self-interaction taken out. If it is counted, then by DD-RSH-CAM's own states, at +1, 0 and −1, (+1/0) lies 0.42 eV inside the conduction band. At a charge of 0 another structure lies 0.24 eV lower, but there a carrier has a wide orbital, which in so small a cell gains too much by exchange with itself.", "No starting structure put a second electron into the first one's distortion, so a state with two may lie lower than any here, which would deepen its level or add one."]}, "run_times": {"this_property": ["Our DFT code, r²SCAN DFPT permittivity and Born charges with their ground state (12 atoms, 96 k-points, further k-points of its own for the field's response): 49 s on 16 vCPUs (Intel Xeon).", "Our DFT code, RPA@r²SCAN dielectric matrix at one q-point with its ground state (12 atoms, 5 k-points, 1,285 empty bands, 150 eV screening cutoff): 19 s on 16 vCPUs (Intel Xeon).", "Our DFT code, DD-RSH-CAM single point (12 atoms, 4×4×4 k-mesh): 30 s on 16 vCPUs (Intel Xeon).", "Our DFT code, DD-RSH-CAM's screened stand-in single point with band energies (12 atoms, 4×4×4 k-mesh, bands at 2 k-points): 41 s on 16 vCPUs (Intel Xeon).", "Our DFT code, r²SCAN single point (12 atoms, 4×4×4 k-mesh): 8 s on 4 vCPUs (Intel Xeon).", "Our DFT code, HSE06 single point with band energies (12 atoms, 4×4×4 k-mesh, bands at 2 k-points): 63 s on 16 vCPUs (Intel Xeon).", "Our DFT code, r²SCAN single point with band energies (12 atoms, 135 k-points, bands at 4 k-points): 12 s on 4 vCPUs (Intel Xeon).", "Our DFT code, r²SCAN DFPT Γ-point phonons, permittivity and Born charges with their ground state (12 atoms, 96 k-points, further k-points of its own for the field's response): 64 s on 16 vCPUs (Intel Xeon).", "pydefect, finite-size charge corrections, 18 runs: 2 to 4 s each on 4 vCPUs (AMD EPYC), summing to 46 s.", "Its runs, timed or not, include those on the perfect crystal, and the semilocal search for the defect's structures."]}}